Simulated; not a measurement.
{"formula": "Rb2IClF6", "space_group": "P1", "property": "relaxed structure and formation energy", "method": {"name": "r²SCAN", "program": "dft", "known_error": "On oxides and halides in our tests, it missed measured formation enthalpies by 0.07 eV per atom and volumes by 1% on average. Its competing phases and elements may have used any of our builds. Put on one zero, their energies agreed within 0.13 meV per atom in nine of ten, but about one magnetic run in fifty ended in another state."}, "notes": ["DFT took every step of the relaxation. No distortion of lower symmetry was looked for, except any that an order of spins or orbitals brings, so the crystal may be unstable against one.", "The values with spin–orbit coupling rest on a further run, with no atom moved. All the others leave it out.", "The hull is built from a list of measured and predicted phases of these elements, in the same method. Most of those were relaxed by a learned potential and then loosely by DFT, which in a few left the potential's cell as it was.", "A label such as Rb1 counts that element's sites, in the structure's order.", "The formation energy is relative to bcc Rb, solid I₂, Cl₂ molecules and F₂ molecules.", "Our list of phases has no other structure of this formula, so none was compared.", "The gap of a halide in r²SCAN is typically 25 to 35% too narrow, by our tests.", "With spin–orbit coupling a gap in r²SCAN is usually too narrow, so it needn't be nearer the real one than the gap without."], "caution": "Some of these results are doubtful; see the notes after them.", "values": {"formation_energy_eV_per_atom": -2.064, "energy_above_hull_meV_per_atom": 19, "cohesive_energy_eV_per_atom": 3.0, "band_gap_eV": 3.86, "gap_is_direct": false, "least_direct_gap_eV": 3.88, "density_g_per_cm3": 3.59, "volume_Å3_per_atom": 20.68, "magnetic_order": "none", "formation_energy_with_spin_orbit_eV_per_atom": -2.055, "band_gap_with_spin_orbit_eV": 3.51, "least_direct_gap_with_spin_orbit_eV": 3.54, "dimensions_of_bonding": 3, "is_polar": true, "nearest_neighbours_Å": {"I–F": 1.91, "Rb–F": 2.73, "I–Cl": 3.07}, "neighbours": {"Rb1": "5 F at 2.73 to 3.14 Å and 2 Cl at 3.21 and 3.37 Å [1 more F at 3.73 Å]", "Rb2": "9 F (6 at 2.80 to 3.20 and 3 at 3.58 to 3.66 Å) and 2 Cl at 3.32 and 3.39 Å", "I": "6 F at 1.91 to 2.18 Å and 1 Cl at 3.07 Å", "Cl": "1 I at 3.07 Å and 4 Rb at 3.21 to 3.39 Å", "F1 and F4": "1 I at 2.00 to 2.01 Å and 2 Rb at 2.73 to 3.01 Å", "F2": "1 I at 2.18 Å and 3 Rb (1 at 2.80, 1 at 2.85 and 1 at 3.20 Å)", "F3": "1 I at 1.95 Å and 3 Rb (1 at 2.84, 1 at 3.58 and 1 at 3.66 Å)", "F5": "1 I at 1.91 Å and 3 Rb (1 at 3.14, 1 at 3.15 and 1 at 3.59 Å)", "F6": "1 I at 1.94 Å and 1 Rb at 2.97 Å"}, "shortest_distances_of_other_pairs_Å": {"Rb–Rb": 3.99}, "lowest_mixture_of_other_formulas": [{"formula": "Rb2IF7", "space_group": "P-1", "share_of_atoms": 0.857, "formation_energy_eV_per_atom": -2.25, "structure_is_by_analogy": true}, {"formula": "RbICl4", "space_group": "C2/c", "share_of_atoms": 0.086, "formation_energy_eV_per_atom": -0.999, "structure_is_from": "Alexandria"}, {"formula": "RbCl3", "space_group": "Pnma", "share_of_atoms": 0.057, "formation_energy_eV_per_atom": -1.22, "structure_is_by_analogy": true}], "energy_above_that_mixture_meV_per_atom": 19}, "structure": {"cell": {"a": 4.863, "b": 7.089, "c": 7.684, "alpha": 63.48, "beta": 60.74, "gamma": 77.68}, "sites": [["Rb", "1a", 0, 0, 0], ["Rb", "1a", 0.3678, 0.5754, 0.7111], ["I", "1a", 0.217, 0.2779, 0.3635], ["Cl", "1a", 0.7666, 0.9048, 0.7212], ["F", "1a", 0.1073, 0.2325, 0.1639], ["F", "1a", -0.065, 0.3532, 0.6482], ["F", "1a", 0.1033, 0.572, 0.2372], ["F", "1a", 0.474, 1.016, 0.375], ["F", "1a", 0.5768, 0.3803, 0.0856], ["F", "1a", 0.5071, 0.3539, 0.4272]], "relaxed_in": "r²SCAN", "before_relaxation": {"source": "a calculated one from the Alexandria database", "space_group": "P1", "cell": {"a": 5.598, "b": 5.858, "c": 8.515, "alpha": 70.74, "beta": 71.24, "gamma": 65.69}, "sites": [["Rb", "1a", 0, 0, 0], ["Rb", "1a", 0.4513, 0.503, 0.7036], ["I", "1a", 0.2316, 0.2718, 0.3558], ["Cl", "1a", 0.6471, 0.852, 0.8366], ["F", "1a", 0.0199, 0.3089, 0.1865], ["F", "1a", 0.0326, 0.2688, 0.6138], ["F", "1a", 0.0947, 0.6485, 0.316], ["F", "1a", 0.4522, 0.8965, 0.3774], ["F", "1a", 0.4821, 0.3261, 0.1401], ["F", "1a", 0.5096, 0.2887, 0.4359]]}}, "notes_on_the_results": {"notes": ["The crystal's relaxation moved far from the starting structure.", "No moments survive from a start with parallel spins.", "The band gap is indirect, from a point near k = (0.11, −0.3, 0.34) to the zone-boundary point k = (0.5, 0, 0). The least direct gap lies at the zone-boundary point k = (0.5, 0, 0). Here k is in the reciprocal axes of the conventional cell."]}, "run_times": {"relaxation_and_ground_state": ["The learned potential PET-MAD, first guess at the structure, which DFT may not use (10 atoms): 13 s on 4 vCPUs (AMD EPYC).", "r²SCAN single point, 3 runs (10 atoms): from 12 s (36 k-points) to 30 s (48 k-points, spin-polarised) on 4 vCPUs (Intel Xeon), summing to 69 s.", "r²SCAN single point (10 atoms, 200 k-points): 11 s on 16 vCPUs (Intel Xeon).", "r²SCAN relaxation, 4 runs (10 atoms): from 13 s (45 k-points, 6 steps) to 31 s (32 k-points, 16 steps) on 16 vCPUs (Intel Xeon), summing to 93 s.", "r²SCAN relaxation (10 atoms, 36 k-points, 2 steps): 12 s on 4 vCPUs (Intel Xeon).", "r²SCAN single point with band energies (10 atoms, 45 k-points, bands at 180 k-points): 12 s on 16 vCPUs (Intel Xeon).", "r²SCAN single point with band energies (10 atoms, 45 k-points, bands at 22 k-points): 20 s on 4 vCPUs (Intel Xeon).", "r²SCAN+SOC single point with band energies, 2 runs (10 atoms, 36 k-points): 13 s (bands at 13 k-points) and 20 s (with a search for the band edges over many further k-points) on 16 vCPUs (Intel Xeon).", "Together these used 47 vCPU-minutes."]}}